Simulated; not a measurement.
{"formula": "La7BiS5", "space_group": "Cmcm", "property": "Bader charges", "method": {"name": "r²SCAN+rVV10, with Bader's analysis of the density", "program": "our DFT code", "known_error": "In our tests on over 100 crystals, our DFT code's and VASP's mean charges of an element differed by 0.01 e in the median, and by about 0.3 e at most, in perchlorates, where our DFT code's match a calculation with all the electrons."}, "notes": ["Sites are numbered by element in the order of the structure's list, and are given only where an element's atoms differ by 0.05 e or more.", "A Bader charge is not an oxidation state: in a salt it's usually smaller, and in an alloy it also counts how the atoms share the space.", "Our own script averages the atoms' charges, and gives any maximum of the density on a bond between two like atoms of a non-metal or metalloid to those atoms.", "Electrons between the atoms, as in an electride, count as an atom's unless the density has a maximum there.", "The values leave out spin–orbit coupling."], "caution": "The crystal's structure or ground state is in some doubt; see the notes after the results.", "structure": {"cell": {"a": 4.244, "b": 13.678, "c": 24.862}, "sites": [["La", "4c", 0, 0.4791, 0.25], ["La", "8f", 0, 0.0942, 0.6093], ["La", "8f", 0, 0.175, 0.171], ["La", "8f", 0, 0.3646, 0.5361], ["Bi", "4c", 0, 0.7981, 0.25], ["S", "4a", 0, 0, 0], ["S", "8f", 0, 0.273, 0.0692], ["S", "8f", 0, 0.4588, 0.6398]], "relaxed_in": "r²SCAN+rVV10", "starting_structure": "a calculated one from the Alexandria database"}, "values": {"mean_charges_e": {"La": 1.39, "Bi": -1.77, "S": -1.59}, "charges_of_unlike_sites_e": {"La1": 1.11, "La2": 1.48, "La3": 1.24, "La4": 1.6, "S1": -1.53, "S2": -1.59, "S3": -1.63}, "mean_basin_volumes_Å3": {"La": 25.1, "Bi": 45.2, "S": 28.0}, "electrons_outside_the_atoms_per_formula_unit": 0.02}, "ground_state": {"method": "r²SCAN+rVV10", "program": "our DFT code", "energy_above_hull_meV_per_atom": 38, "magnetic_order": "ferromagnetic", "kind_of_order_is_decided_in_this_method": false}, "notes_on_the_results": {"notes": ["The density has maxima away from the nuclei, whose 0.02 electrons per formula unit belong to no atom.", "The remaining notes are on the crystal's structure and ground state.", "The magnetic order is undecided, since a rougher run with opposed spins, which are slight within the atomic spheres, ended near or below parallel spins and wasn't followed up. DFT often gives a metal weak moments that the real one lacks, so this one's may not be real."]}, "run_times": {"this_property": ["Our DFT code, r²SCAN+rVV10 single point with Bader charges (26 atoms, 160 k-points, spin-polarised): 4.8 min on 16 vCPUs (Intel Xeon)."]}}